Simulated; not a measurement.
{"formula": "MgCo2SbO6", "space_group": "R3", "property": "band gap", "method": {"name": "HSE06, without phonons or spin–orbit coupling, but for the values that name the coupling", "program": "dft", "known_error": "In our tests on 44 magnetic insulators of 3d metals, HSE06 missed the measured gap, mostly an edge of absorption, by 0.7 eV on average, and was usually too wide."}, "notes": ["The least direct gap is taken within one spin.", "HSE06's band edges were sought on its k-mesh, at points where the ground state's bands lie at or near their edges, and where its own levels pointed to a narrower gap. So a place that symmetry doesn't fix is usually taken from those bands, and is only rough.", "Excitations within a partly filled d shell can absorb light far below this gap.", "That is with the moments along c, and is only an estimate, since a magnet's band edges may be other states in the two methods.", "Coordinates of k are in the reciprocal axes of the conventional cell.", "The remaining notes are on the crystal's structure and ground state.", "r²SCAN+U can choose the wrong magnetic order, or give one to a crystal that really has none."], "values": {"band_gap_eV": 3.93, "gap_type": "between opposite spins", "valence_top_at": "near k = (0.25, 0, 1)", "conduction_bottom_at": "near k = (0.11, 0.33, 0.94)", "least_direct_gap_eV": 4.02, "least_direct_gap_at": "zone-boundary point k = (0.5, 0, 0.5)", "band_gap_with_spin_orbit_eV": 3.93, "sizes_of_the_largest_moments_within_atomic_spheres_μB": {"Co": 2.58}}, "structure": {"cell": {"a": 5.066, "c": 13.924}, "sites": [["Mg", "3a", 0, 0, 0], ["Co", "3a", 0, 0, 0.2], ["Co", "3a", 0, 0, 0.7202], ["Sb", "3a", 0, 0, 0.5146], ["O", "9b", 0.0148, 0.305, 0.1126], ["O", "9b", 0.0342, 0.6883, 0.2702]], "relaxed_in": "r²SCAN+U (U = 2.3 eV on Co)", "starting_structure": "a calculated one from the Alexandria database"}, "ground_state": {"method": "r²SCAN+U", "program": "dft", "energy_above_hull_meV_per_atom": 33, "band_gap_eV": 2.72, "band_gap_with_spin_orbit_eV": 2.72, "magnetic_order": "ferromagnetic"}, "notes_on_the_results": {"notes": ["The valence top is in the minority spin, and the conduction bottom in the other.", "Spin–orbit coupling doesn't change the gap in r²SCAN+U on this structure, and so is taken not to change HSE06's."]}, "run_times": {"this_property": ["HSE06 single point with band energies (10 atoms, 4×4×4 k-mesh, bands at 2 k-points, spin-polarised): 45 s on 16 vCPUs (AMD EPYC)."]}}